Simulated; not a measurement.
{"formula": "ZnSe", "space_group": "F-43m", "property": "core-level shift in X-ray photoemission", "of": {"line": "Zn 2p", "reference": "zinc, in space group 194"}, "method": {"name": "r²SCAN without spin–orbit coupling, with a core electron taken out of one atom in a supercell of 32 atoms, and the valence electrons relaxed (ΔSCF). Our own script subtracts the reference crystal's result", "program": "VASP 6.6.1, with our DFT code and pydefect 0.10.1 for a charged supercell's images", "known_error": "In our tests on 31 lines of mostly covalent crystals with a gap and no oxygen or halogen, it missed the measured shifts by 0.3 eV on average, usually too high, and by about 0.9 in diamond, AlN and ZnS, while in ionic oxides most shifts were about 1 eV too high."}, "notes": ["The hole leaves the supercell charged. The screening part includes a correction of +0.36 eV for its periodic images, with the electrons' permittivity of 6.4 that our DFT code gives in r²SCAN.", "Counted from the valence band's top, as the known error's measurements of such crystals are too, a shift tells as much of that top as of the atom's charge. Counted from the Fermi level, as most spectra are, the line would lie higher by up to that top's real distance from the conduction band. The top is r²SCAN's, whose error differs between kinds of state, so a small shift between two crystals with unlike tops may be the functional's.", "A positive shift is a higher binding energy than the reference's. The initial-state part is from the level's depth in the ground state, and the screening part is positive where the hole is screened less well than in the reference. Satellites, vibrations and surfaces are left out.", "The level's depth is from the crystal's own cell, and the screening part from two runs of the supercell with the same settings, with the hole and without. There the hole's atom is a species of its own, and the others may have softer PAW files.", "The reference was calculated at its measured structure.", "The remaining notes are on the crystal's structure and ground state.", "The gap in r²SCAN is typically 20 to 30% too narrow, by our tests."], "values": {"binding_energy_from_the_valence_band_top_eV": 1021.18, "binding_energy_shift_eV": -0.62, "initial_state_part_eV": -1.74, "screening_part_eV": 1.12, "counted_from": "the valence band's top", "reference_counted_from": "the Fermi level"}, "structure": {"cell": {"a": 5.666}, "sites": [["Zn", "4a", 0, 0, 0], ["Se", "4c", 0.25, 0.25, 0.25]], "relaxed_in": "r²SCAN", "starting_structure": "a measured one from the Crystallography Open Database"}, "ground_state": {"method": "r²SCAN", "program": "our DFT code", "energy_above_hull_meV_per_atom": 0, "magnetic_order": "none"}, "run_times": {"this_property": ["Our DFT code, r²SCAN DFPT permittivity and Born charges with their ground state (2 atoms, 7×7×7 k-mesh, 10×10×10 k-mesh for the density and further k-points of its own for the field's response): 8 s on 4 vCPUs (AMD EPYC).", "pydefect, image-charge correction: 2 s on 4 vCPUs (AMD EPYC).", "Its runs, timed or not, include those on its reference."]}}